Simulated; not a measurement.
{"material": "amorphous Si₂₁Te₇₉", "nominal_atomic_percent": {"Si": 21.0, "Te": 79.0}, "how_its_cells_were_made": "A learned potential (a NEP) cooled 6 melts of about 100 atoms (starting temperature 1200 K) at 0.7 K/ps, under 0.3 GPa, and another, PET-MAD, annealed them. VASP, in r²SCAN+rVV10 without spin, then relaxed each glass's atoms and volume at 0 K. The melts were cooled under a load, which was chosen to bring six trial glasses near their measured densities. So fast a quench leaves more disorder than a real glass has, and the composition may really crystallise or unmix.", "cell": "Number 4 of 6. One cell's values scatter about the glass's.", "atoms_in_the_cell": {"Si": 21, "Te": 79}, "structure": {"method": "A learned potential's quench, last relaxed in r²SCAN+rVV10 by our DFT code.", "cubic_cell_side_angstrom": 15.376, "positions_angstrom": {"Si": [[14.93, 11.53, 12.41], [6.96, 5.51, 14.2], [5.02, 14.92, 8.07], [11.82, 4.39, 3.26], [14.27, 2.71, 2.31], [10.42, 11.7, 2.07], [0.86, 14.9, 2.7], [3.92, 5.68, 8.55], [9.69, 6.45, 12.98], [5.09, 13.46, 10.97], [2.08, 1.38, 15.37], [4.63, 3.81, 15.15], [14.46, 14.61, 11.45], [0.32, 9.68, 0.01], [7.91, 12.18, 14.62], [1.23, 8.48, 13.6], [10.95, 8.26, 9.93], [3.35, 9.02, 1.27], [5.55, 3.06, 6.75], [13.25, 6.77, 12.24], [9.21, 15.0, 0.78]], "Te": [[4.66, 4.48, 4.86], [9.21, 1.53, 2.39], [8.42, 5.99, 5.01], [0.87, 13.61, 12.92], [9.01, 8.76, 4.44], [10.21, 13.79, 5.91], [9.66, 3.5, 7.11], [6.0, 11.1, 11.09], [3.65, 1.59, 7.57], [14.61, 13.84, 7.05], [12.42, 10.25, 2.63], [10.53, 8.14, 7.46], [1.29, 9.87, 11.5], [10.0, 5.96, 10.51], [0.56, 0.82, 4.86], [9.37, 4.95, 2.67], [2.16, 7.95, 3.23], [11.42, 13.79, 1.1], [14.58, 2.87, 12.91], [2.4, 5.6, 10.54], [9.19, 4.29, 14.16], [5.71, 11.13, 13.84], [15.12, 7.95, 1.73], [0.47, 0.31, 9.64], [6.9, 10.92, 7.5], [12.67, 6.1, 4.93], [12.84, 0.76, 12.62], [12.47, 2.01, 3.95], [9.4, 11.83, 8.72], [11.6, 7.77, 13.91], [13.23, 13.22, 4.69], [13.23, 12.49, 10.8], [0.12, 12.54, 3.1], [14.33, 9.73, 5.99], [7.59, 1.73, 6.13], [13.06, 4.5, 1.02], [7.28, 8.12, 7.93], [5.86, 5.57, 1.1], [0.12, 5.61, 8.75], [10.81, 7.97, 2.42], [0.46, 11.37, 7.58], [5.73, 1.57, 0.13], [6.12, 13.97, 5.96], [6.22, 4.62, 8.66], [11.6, 10.7, 7.25], [9.18, 10.3, 0.34], [9.08, 0.51, 13.79], [9.6, 10.09, 11.0], [5.67, 9.53, 2.18], [12.56, 4.43, 11.52], [0.07, 6.25, 13.32], [3.8, 10.51, 6.18], [2.44, 4.85, 6.59], [4.49, 14.04, 13.4], [13.96, 1.91, 8.26], [10.11, 2.01, 9.39], [3.36, 13.33, 9.12], [1.03, 3.21, 3.56], [12.68, 4.71, 7.31], [3.18, 15.25, 1.72], [13.66, 10.81, 14.48], [13.42, 8.44, 10.35], [6.49, 1.75, 2.8], [4.42, 8.16, 8.35], [7.57, 7.77, 13.28], [8.92, 12.02, 4.12], [3.43, 7.6, 14.51], [5.04, 8.44, 4.61], [5.23, 4.36, 12.77], [11.81, 0.1, 8.37], [2.13, 3.91, 0.17], [3.83, 12.92, 4.82], [0.65, 7.48, 6.68], [7.1, 13.66, 1.09], [14.95, 0.71, 0.7], [2.25, 11.2, 0.6], [6.72, 15.1, 9.94], [9.29, 13.32, 12.81], [2.93, 1.12, 12.99]]}}, "density": {"method": "The volume that VASP's r²SCAN+rVV10 gave after the learned potential's quench.", "known_error": "It was about 4% under the measured density in 32 chalcogenide glasses and films.", "g_per_cm3": 4.87}, "thermal_conductivity": {"method": "Calculated by the harmonic theory of Allen and Feldman, in r²SCAN+rVV10 without spin, by our plane-wave PAW DFT code. That relaxed the cell's atoms again at its volume, to 0.003 eV/Å, and found its force constants by perturbation theory, at 300 eV and Γ. They were interpolated to 4×4×4 wavevectors, with the long-ranged forces of the Born charges. A mode's diffusivity sums its couplings to the others by the heat flux, and we gave that sum's delta function a Gaussian's standard deviation of 0.29 meV, which is four spacings of the lower half of the modes. The modes have Bose–Einstein statistics, and the structure is frozen at every temperature. Anharmonicity, the long free paths of sound waves, any electrons' heat and a film's interfaces are left out.", "known_error": "It usually reads low, and it failed its check on changes. For about 35 chalcogenide glasses and films at room temperature, it gave a median of about 0.75 of the measured value, and 0.6 to 1.15 for eight in ten. Most bulk selenides read about 0.7, as did Ge₂Sb₂Te₅, the best-measured film, while one laboratory's films and two Te-rich glasses mostly read high. It followed the changes among bulk Ge–Ga–Se glasses, but among like tellurides it did worse than assuming none. Other temperatures are unchecked, and many such glasses soften or crystallise below 600 K.", "at_300_k_w_per_m_k": 0.112, "along_x_y_and_z_at_300_k_w_per_m_k": [0.121, 0.122, 0.0927], "by_temperature_w_per_m_k": {"100 K": 0.104, "150 K": 0.108, "200 K": 0.11, "250 K": 0.111, "300 K": 0.112, "400 K": 0.113, "500 K": 0.113, "600 K": 0.113}}, "dielectric_response": {"method": "Perturbation theory in r²SCAN+rVV10 by our DFT code, on one shifted k-point, with the ions' part from the harmonic modes at Γ. One soft mode can dominate that part in a cell.", "known_error": "These weren't checked against measurements, and defect levels in a quenched cell's gap can inflate them. In 99 chalcogenide cells the electronic constant was a median 6% above that of a method in VASP, and the static one 9%. In this cell, the program warned that the k-points may be too few for this response.", "electronic_dielectric_constant": 11.8, "static_dielectric_constant": 21.0, "mean_born_charges_e": {"Si": 2.02, "Te": -0.54}}, "run_times": ["r²SCAN+rVV10 relaxation, perturbation theory with a field and Allen–Feldman sums in our DFT code (100 atoms): 2,743 s on 16 vCPUs (AMD EPYC)."]}